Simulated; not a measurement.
{"formula": "MoSiP3O11", "space_group": "R-3c", "property": "Bader charges", "method": {"name": "r²SCAN+U (U = 2.7 eV on Mo), with Bader's analysis of the density", "program": "our DFT code", "known_error": "In our tests on over 100 crystals, our DFT code's and VASP's mean charges of an element differed by 0.01 e in the median, and by about 0.3 e at most, in perchlorates, where our DFT code's match a calculation with all the electrons."}, "notes": ["Sites are numbered by element in the order of the structure's list, and are given only where an element's atoms differ by 0.05 e or more.", "A Bader charge is not an oxidation state: in a salt it's usually smaller, and in an alloy it also counts how the atoms share the space.", "Our own script averages the atoms' charges, and gives any maximum of the density on a bond between two like atoms of a non-metal or metalloid to those atoms.", "The remaining notes are on the crystal's structure and ground state.", "The gap in r²SCAN+U may be too narrow, but a U on Mo or W can also open a gap in a crystal that is really a metal.", "r²SCAN+U can choose the wrong magnetic order, or give one to a crystal that really has none."], "caution": "The crystal's structure or ground state is in some doubt; see the notes after the results.", "structure": {"cell": {"a": 8.463, "c": 40.173}, "sites": [["Mo", "12c", 0, 0, 0.1593], ["Si", "12c", 0, 0, 0.0395], ["P", "36f", 0.0044, 0.3007, 0.214], ["O", "6b", 0, 0, 0], ["O", "18e", 0.218, 0, 0.25], ["O", "36f", 0.0438, 0.1983, 0.553], ["O", "36f", 0.0736, 0.2228, 0.8728], ["O", "36f", 0.0945, 0.2329, 0.1905]], "relaxed_in": "r²SCAN+U (U = 2.7 eV on Mo)", "starting_structure": "a measured one from the Crystallography Open Database"}, "values": {"mean_charges_e": {"Mo": 2.16, "Si": 3.37, "P": 3.9, "O": -1.57}, "charges_of_unlike_sites_e": {"O1": -1.69, "O2": -1.59, "O3": -1.64, "O4": -1.51, "O5": -1.52}, "mean_basin_volumes_Å3": {"Mo": 12.7, "Si": 2.7, "P": 2.8, "O": 16.4}}, "ground_state": {"method": "r²SCAN+U", "program": "our DFT code", "energy_above_hull_meV_per_atom": 0, "magnetic_order": "antiferromagnetic", "kind_of_order_is_decided_in_this_method": false}, "notes_on_the_results": {"notes": ["The remaining notes are on the crystal's structure and ground state.", "The magnetic order is undecided, since the lowest states are too close to rank with confidence.", "The gap depends on the order: in r²SCAN+U and on the same k-points, another state, with a net moment of 1.5 μB per formula unit, has a gap that is 0.11 eV narrower."]}, "run_times": {"this_property": ["Our DFT code, r²SCAN+U single point with Bader charges (64 atoms, 49 k-points, spin-polarised): 1.7 min on 16 vCPUs (AMD EPYC)."]}}